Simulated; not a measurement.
{"formula": "Mn4Co8Ge3Si", "space_group": "R-3m", "property": "relaxed structure and formation energy", "method": {"name": "r²SCAN", "program": "dft", "known_error": "On magnetic metals in our tests, it missed measured formation enthalpies by 0.08 eV per atom and volumes by 2% on average. Its competing phases and elements may have used any of our builds. Put on one zero, their energies agreed within 0.13 meV per atom in nine of ten, but about one magnetic run in fifty ended in another state."}, "notes": ["A learned potential took the relaxation's first steps, and DFT finished it. No distortion of lower symmetry was looked for, except any that an order of spins or orbitals brings, so the crystal may be unstable against one.", "The hull is built from a list of measured and predicted phases of these elements, in the same method. Most of those were relaxed by a learned potential and then loosely by DFT, which in a few left the potential's cell as it was.", "In our tests the cohesive energies of 22 transition metals missed by 0.4 eV per atom on average, and a compound carries its elements' errors in proportion.", "The states at the Fermi level are averaged over about 0.1 eV.", "A label such as Mn1 counts that element's sites, in the structure's order.", "Our list of phases has no other structure of this formula, so none was compared.", "r²SCAN puts the magnetic metals Cr, Fe and Co too low in energy beside many of their compounds, so one that has been made can seem unstable, most of all where that element is among its competing phases. In our tests, the formation energies of CoSb, Co₂P, Zr₂Co, HfCo₂, FeGe, FeSi and Cr₃Si lay about 0.1 to 0.2 eV per atom above measured ones, but those of Pt's alloys with Cr or Fe (CrPt₃, FePt, FePt₃ and Fe₃Pt) lay about as far below.", "r²SCAN can give a metal moments that are too large, or that the real one lacks, and can choose the wrong order."], "values": {"formation_energy_eV_per_atom": -0.325, "energy_above_hull_meV_per_atom": 1, "cohesive_energy_eV_per_atom": 4.51, "band_gap_eV": 0.0, "states_at_fermi_level_per_eV_per_atom": 0.3, "unenhanced_sommerfeld_coefficient_mJ_per_K2_per_mol_of_atoms": 0.7, "density_g_per_cm3": 8.58, "volume_Å3_per_atom": 11.33, "magnetic_order": "ferromagnetic", "kind_of_order_is_decided_in_this_method": true, "net_moment_μB_per_formula_unit": 20.04, "dimensions_of_bonding": 3, "is_polar": false, "nearest_neighbours_Å": {"Mn–Co": 2.39, "Co–Si": 2.4, "Co–Ge": 2.45}, "neighbours": {"Mn1": "8 Co at 2.39 to 2.46 Å, 3 Si at 2.82 Å and 3 Ge at 2.84 Å", "Mn2": "8 Co (6 at 2.45, 1 at 2.47 and 1 at 2.49 Å) and 6 Ge (3 at 2.83 and 3 at 2.84 Å)", "Co1 and Co3": "4 Ge at 2.45 to 2.47 Å, 4 Mn at 2.45 to 2.47 Å and 6 Co at 2.83 to 2.85 Å", "Co2": "4 Mn (1 at 2.39 and 3 at 2.45 Å), 3 Si at 2.44 Å, 1 Ge at 2.47 Å and 6 Co (3 at 2.79 and 3 at 2.82 Å)", "Co4": "1 Si at 2.40 Å, 4 Mn (3 at 2.44 and 1 at 2.49 Å), 3 Ge at 2.46 Å and 6 Co (3 at 2.82 and 3 at 2.85 Å)", "Ge1 and Ge2": "8 Co at 2.45 to 2.47 Å and 6 Mn at 2.83 to 2.84 Å", "Si": "8 Co (2 at 2.40 and 6 at 2.44 Å) and 6 Mn at 2.82 Å"}, "shortest_distances_of_other_pairs_Å": {"Mn–Mn": 3.96, "Ge–Si": 3.99}, "lowest_mixture_of_other_formulas": [{"formula": "Co2MnGe", "space_group": "Fm-3m", "share_of_atoms": 0.75, "formation_energy_eV_per_atom": -0.272, "structure_is_from": "the Materials Project"}, {"formula": "Co2MnSi", "space_group": "Fm-3m", "share_of_atoms": 0.25, "formation_energy_eV_per_atom": -0.49, "structure_is_from": "the Materials Project"}], "energy_above_that_mixture_meV_per_atom": 1}, "structure": {"cell": {"a": 4.001, "c": 39.226}, "sites": [["Mn", "6c", 0, 0, 0.1257], ["Mn", "6c", 0, 0, 0.3754], ["Co", "6c", 0, 0, 0.063], ["Co", "6c", 0, 0, 0.1867], ["Co", "6c", 0, 0, 0.3124], ["Co", "6c", 0, 0, 0.4388], ["Ge", "3a", 0, 0, 0], ["Ge", "6c", 0, 0, 0.2496], ["Si", "3b", 0, 0, 0.5]], "relaxed_in": "r²SCAN", "before_relaxation": {"source": "a guess, made by putting other elements into another crystal's structure, and relaxing or resizing it with learned potentials", "space_group": "R-3m", "cell": {"a": 4.001, "c": 39.218}, "sites": [["Mn", "6c", 0, 0, 0.1257], ["Mn", "6c", 0, 0, 0.3754], ["Co", "6c", 0, 0, 0.063], ["Co", "6c", 0, 0, 0.1867], ["Co", "6c", 0, 0, 0.3124], ["Co", "6c", 0, 0, 0.4388], ["Ge", "3a", 0, 0, 0], ["Ge", "6c", 0, 0, 0.2495], ["Si", "3b", 0, 0, 0.5]]}}, "notes_on_the_results": {"notes": ["The formation energy is relative to antiferromagnetic δ-Mn (lower in r²SCAN than its usual form), ferromagnetic fcc Co (lower in r²SCAN than its usual form), diamond Ge and diamond Si.", "The relaxed crystal is itself among the listed phases, one built by analogy with a form of Mn₄Fe₈Ge₃Si."]}, "run_times": {"relaxation_and_ground_state": ["The learned potential PET-OMat, first guess at the structure, which DFT may not use (16 atoms): 7 s on 4 vCPUs (Intel Xeon).", "r²SCAN single point (16 atoms, 64 k-points, spin-polarised): 13 s on 4 vCPUs (AMD EPYC).", "r²SCAN single point, 55 runs (spin-polarised): from 6 s (16 atoms, 256 k-points, light settings) to 1.9 min (64 atoms, 100 k-points, light settings) on 16 vCPUs (AMD EPYC), summing to 22 min.", "r²SCAN relaxation, 5 runs (spin-polarised, 6 steps): from 23 s (32 atoms, 121 k-points) to 1.8 min (32 atoms, 120 k-points) on 16 vCPUs (AMD EPYC), summing to 3.7 min.", "r²SCAN single point with band energies, 2 runs (16 atoms, 1,352 k-points, spin-polarised): 26 s (bands at 8 k-points) and 31 s (bands at 111 k-points) on 16 vCPUs (AMD EPYC).", "Together these used 7.2 vCPU-hours."]}}